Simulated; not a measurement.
{"formula": "C10H14", "space_group": "P2_1/c", "property": "Bader charges", "method": {"name": "r²SCAN+rVV10, with Bader's analysis of the density", "program": "our DFT code", "known_error": "In our tests on over 100 crystals, our DFT code's and VASP's mean charges of an element differed by 0.01 e in the median, and by about 0.3 e at most, in perchlorates, where our DFT code's match a calculation with all the electrons."}, "notes": ["Sites are numbered by element in the order of the structure's list, and are given only where an element's atoms differ by 0.05 e or more.", "A Bader charge is not an oxidation state: in a salt it's usually smaller, and in an alloy it also counts how the atoms share the space.", "Our own script averages the atoms' charges, and gives any maximum of the density on a bond between two like atoms of a non-metal or metalloid to those atoms.", "The remaining notes are on the crystal's structure and ground state.", "In a crystal of molecules, the gap in r²SCAN+rVV10 was typically 35 to 45% narrower than by G₀W₀ in our tests."], "structure": {"cell": {"a": 8.532, "b": 5.988, "c": 8.374, "beta": 110.53}, "sites": [["C", "4e", -0.0049, 0.1985, 0.4138], ["C", "4e", 0.134, 0.5445, 0.1537], ["C", "4e", 0.127, 0.1542, 0.5644], ["C", "4e", 0.2742, 0.592, 0.3189], ["C", "4e", 0.3903, 0.7216, 0.8032], ["H", "4e", -0.0074, 0.1457, 0.8468], ["H", "4e", 0.221, 0.6399, 0.4156], ["H", "4e", 0.2258, 0.2768, 0.6141], ["H", "4e", 0.3462, 0.0609, 0.8642], ["H", "4e", 0.3212, 0.5653, 0.7659], ["H", "4e", 0.445, 0.7373, 0.2068], ["H", "4e", 0.4924, 0.6924, 0.9239]], "relaxed_in": "r²SCAN+rVV10", "starting_structure": "a measured one from the Crystallography Open Database"}, "values": {"mean_charges_e": {"C": -0.02, "H": 0.02}, "charges_of_unlike_sites_e": {"C1": -0.06, "C2": -0.02, "C3": -0.05, "C4": 0.04, "C5": -0.01, "H1": 0.05, "H2": 0.02, "H3": 0.03, "H4": 0.0, "H5": 0.0, "H6": 0.0, "H7": 0.0}, "mean_basin_volumes_Å3": {"C": 10.4, "H": 6.9}}, "ground_state": {"method": "r²SCAN+rVV10", "program": "our DFT code", "energy_above_hull_meV_per_atom": 83, "magnetic_order": "none"}, "notes_on_the_results": {"notes": ["The remaining notes are on the crystal's structure and ground state.", "Its volume ends 11% smaller and its cell's c ends 7% shorter than in the measured structure from which it began. The calculation leaves out thermal and zero-point expansion."]}, "run_times": {"this_property": ["Our DFT code, r²SCAN+rVV10 single point with Bader charges (48 atoms, 96 k-points): 15 s on 16 vCPUs (AMD EPYC)."]}}